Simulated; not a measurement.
{"formula": "LiPbInCl6", "space_group": "P-31c", "property": "relaxed structure and formation energy", "method": {"name": "r²SCAN+rVV10", "program": "dft"}, "notes": ["A learned potential took the relaxation's first steps, and DFT finished it. No distortion of lower symmetry was looked for, except any that an order of spins or orbitals brings, so the crystal may be unstable against one.", "The values with spin–orbit coupling rest on a further run, with no atom moved. All the others leave it out. In our tests on four compounds of Pb, formation energies lay 0.12 eV per atom below measured enthalpies on average without the coupling, and 0.03 below with it.", "The hull is built from a list of measured and predicted phases of these elements, in the same method. Most of those were relaxed by a learned potential and then loosely by DFT, which in a few left the potential's cell as it was.", "Without spin–orbit coupling, which lowers free atoms of Tl, Pb, Bi and Po, the cohesive energy is too high.", "The formation energy is relative to bcc Li, fcc Pb, fcc In and Cl₂ molecules.", "Our list of phases has no other structure of this formula, so none was compared.", "Without spin–orbit coupling, the gap in r²SCAN+rVV10 of a halide of Tl or Pb is typically about 10% too narrow.", "With spin–orbit coupling a gap in r²SCAN+rVV10 is usually too narrow, so it needn't be nearer the real one than the gap without."], "structure": {"cell": {"a": 6.535, "c": 12.336}, "sites": [["Li", "2c", "1/3", "2/3", 0.25], ["Pb", "2b", 0, 0, 0], ["In", "2d", "2/3", "1/3", 0.25], ["Cl", "12i", 0.0016, 0.3643, 0.6337]], "relaxed_in": "r²SCAN+rVV10", "before_relaxation": {"source": "a calculated one from the Alexandria database", "space_group": "P-31c", "cell": {"a": 6.645, "c": 12.553}, "sites": [["Li", "2c", "1/3", "2/3", 0.25], ["Pb", "2b", 0, 0, 0], ["In", "2d", "2/3", "1/3", 0.25], ["Cl", "12i", 0.0036, 0.3631, 0.6349]]}}, "values": {"formation_energy_eV_per_atom": -1.59, "energy_above_hull_meV_per_atom": 20, "cohesive_energy_eV_per_atom": 3.28, "band_gap_eV": 3.51, "gap_is_direct": false, "least_direct_gap_eV": 3.64, "density_g_per_cm3": 3.94, "volume_Å3_per_atom": 25.34, "magnetic_order": "none", "formation_energy_with_spin_orbit_eV_per_atom": -1.553, "band_gap_with_spin_orbit_eV": 3.21, "least_direct_gap_with_spin_orbit_eV": 3.23, "dimensions_of_bonding": 3, "is_polar": false, "nearest_neighbours_Å": {"In–Cl": 2.53, "Li–Cl": 2.54, "Pb–Cl": 2.89}, "neighbours": {"Li": "6 Cl at 2.54 Å [LiCl₆ octahedron, angles 83 to 95°]", "Pb": "6 Cl at 2.89 Å [PbCl₆ octahedron]", "In": "6 Cl at 2.53 Å [InCl₆ octahedron, angles 84 to 95°]", "Cl": "1 In at 2.53 Å, 1 Li at 2.54 Å and 1 Pb at 2.89 Å"}, "shortest_distances_of_other_pairs_Å": {"Li–In": 3.77}, "lowest_mixture_of_other_formulas": [{"formula": "InCl3", "space_group": "C2/m", "share_of_atoms": 0.444, "formation_energy_eV_per_atom": -1.461, "structure_is_by_analogy": true}, {"formula": "PbCl2", "space_group": "Pnma", "share_of_atoms": 0.333, "formation_energy_eV_per_atom": -1.464, "structure_is_from": "the Materials Project"}, {"formula": "LiCl", "space_group": "Fm-3m", "share_of_atoms": 0.222, "formation_energy_eV_per_atom": -2.126, "structure_is_from": "the Materials Project"}], "energy_above_that_mixture_meV_per_atom": 20}, "notes_on_the_results": {"notes": ["Through its 6 Cl, Li shares edges with 3 In, and corners with 6 Pb. Through its 6 Cl, Pb shares corners with 6 Li and 6 In. Through its 6 Cl, In shares edges with 3 Li, and corners with 6 Pb.", "No moments survive from a start with parallel spins.", "The band gap is indirect, from a point near k = (0.33, 0.33, 0.33) to M. The least direct gap lies at a point near k = (0.36, 0.29, 0.33). Here k is in the reciprocal axes of the conventional cell."], "on_the_method": {"known_error": "On compounds with a large volume per atom in our tests, it missed measured formation enthalpies by 0.06 eV per atom and volumes by 1.7% on average. Its competing phases and elements may have used any of our builds. Put on one zero, their energies agreed within 0.13 meV per atom in nine of ten, but about one magnetic run in fifty ended in another state."}}, "run_times": {"relaxation_and_ground_state": ["The learned potential PET-MAD, first guess at the structure, which DFT may not use (18 atoms): 13 s on 4 vCPUs (Intel Xeon).", "r²SCAN+rVV10 single point, 2 runs (18 atoms): 12 s (18 k-points) and 25 s (32 k-points, spin-polarised) on 4 vCPUs (Intel Xeon).", "r²SCAN+rVV10 single point (18 atoms, 108 k-points): 7 s on 16 vCPUs (AMD EPYC).", "r²SCAN+rVV10 relaxation (18 atoms, 32 k-points, 5 steps): 8 s on 16 vCPUs (Intel Xeon).", "r²SCAN+rVV10 single point with band energies, 3 runs (18 atoms, 32 k-points): from 6 s (bands at 15 k-points) to 13 s (bands at 31 k-points) on 16 vCPUs (Intel Xeon), summing to 28 s.", "r²SCAN+rVV10 single point with band energies (18 atoms, 32 k-points, bands at 11 k-points): 17 s on 4 vCPUs (Intel Xeon).", "r²SCAN+rVV10+SOC single point with band energies, 2 runs (18 atoms, 18 k-points): 8 s (with a search for the band edges over many further k-points) and 22 s (bands at 10 k-points) on 16 vCPUs.", "Together these used 24 vCPU-minutes."]}}